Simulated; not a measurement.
{"formula": "Li6AsS5I", "space_group": "Cc", "property": "electronic permittivity and Born charges", "method": {"name": "HSE06 perturbation theory, with the ions held, on the structure from r²SCAN", "program": "dft", "known_error": "In our tests of HSE06 on 19 crystals without moments, the electronic permittivity was typically 2% from the measured one, and at worst 35% too low."}, "notes": ["The indices and the reflectance, at normal incidence, hold well below the gap and above the vibrations, and the polarisability is by Clausius and Mossotti's relation. A single permittivity is a mean over directions, and the single index and the reflectance follow from the mean electronic permittivity. The principal indices are listed lowest first, and the birefringence is their spread.", "Tensors have x along a and y in the plane of a and b, and a Born tensor is that of the atom at its site's listed position, with a row for each direction of the field. An element's sites are numbered in the structure's order.", "The structure's stability wasn't tested in HSE06.", "The values leave out spin–orbit coupling.", "The remaining notes are on the crystal's structure and ground state.", "The gap in r²SCAN is typically 20 to 30% too narrow, by our tests.", "With spin–orbit coupling a gap in r²SCAN is usually too narrow, so it needn't be nearer the real one than the gap without."], "caution": "Some of these results are doubtful; see the notes after them.", "structure": {"cell": {"a": 12.545, "b": 7.163, "c": 12.637, "beta": 108.96}, "sites": [["Li", "4a", 0, 0.0018, 0], ["Li", "4a", 0.0149, 0.4807, 0.4997], ["Li", "4a", 0.0173, 0.333, 0.2], ["Li", "4a", 0.1866, 0.249, 0.9214], ["Li", "4a", 0.2069, 0.01, 0.6928], ["Li", "4a", 0.2886, 0.4183, 0.1873], ["As", "4a", 0.2501, 0.2443, 0.4528], ["S", "4a", 0.067, 0.2352, 0.3941], ["S", "4a", 0.1232, 0.2519, 0.0802], ["S", "4a", 0.3036, 0.4925, 0.3855], ["S", "4a", 0.3125, 0.0025, 0.8926], ["S", "4a", 0.314, 0.2533, 0.6343], ["I", "4a", 0.0063, 0.2505, 0.6951]], "relaxed_in": "r²SCAN", "starting_structure": "a calculated one from the Materials Cloud three-dimensional crystals database, as copied in the data set Massive Atomic Diversity"}, "values": {"electronic_permittivity": 3.89, "refractive_index": 1.97, "principal_refractive_indices": [1.965, 1.97, 1.985], "birefringence": 0.02, "reflectance_below_the_gap": 0.107, "electronic_polarisability_Å3_per_formula_unit": 31.5, "electronic_permittivity_tensor": [[3.86, 0, -0.01], [0, 3.94, 0], [-0.01, 0, 3.88]], "born_charges_e": [{"site": "Li1", "mean": 1.04, "tensor": [[1.14, -0.11, -0.03], [-0.07, 1.05, -0.06], [0.02, -0.04, 0.93]]}, {"site": "Li2", "mean": 1.04, "tensor": [[1.12, -0.1, -0.01], [-0.06, 1.06, -0.08], [0, -0.02, 0.94]]}, {"site": "Li3", "mean": 1.06, "tensor": [[1.0, -0.03, 0.12], [-0.02, 1.06, 0], [0.15, 0.02, 1.13]]}, {"site": "Li4", "mean": 1.06, "tensor": [[0.88, 0, -0.04], [0.01, 1.18, -0.01], [0.03, 0, 1.11]]}, {"site": "Li5", "mean": 1.05, "tensor": [[0.97, 0.01, -0.06], [-0.04, 1.06, -0.09], [-0.09, -0.08, 1.11]]}, {"site": "Li6", "mean": 1.08, "tensor": [[1.16, -0.01, -0.04], [0.04, 0.97, -0.1], [-0.05, -0.12, 1.1]]}, {"site": "As", "mean": 2.53, "tensor": [[2.46, 0.03, 0.02], [-0.02, 2.62, 0], [-0.05, 0.01, 2.5]]}, {"site": "S1", "mean": -1.46, "tensor": [[-1.99, 0, -0.17], [0, -1.1, 0.09], [-0.17, 0.08, -1.29]]}, {"site": "S2", "mean": -1.82, "tensor": [[-1.78, 0, 0.04], [0.01, -1.92, 0.01], [0.03, 0.02, -1.76]]}, {"site": "S3", "mean": -1.45, "tensor": [[-1.33, -0.36, 0.18], [-0.36, -1.76, 0.29], [0.15, 0.28, -1.27]]}, {"site": "S4", "mean": -1.45, "tensor": [[-1.31, -0.35, 0.03], [-0.36, -1.78, 0.35], [0.02, 0.33, -1.26]]}, {"site": "S5", "mean": -1.47, "tensor": [[-1.19, -0.02, -0.04], [0, -1.17, -0.01], [-0.05, -0.01, -2.05]]}, {"site": "I", "mean": -1.2, "tensor": [[-1.15, 0.01, 0.02], [0.01, -1.27, -0.02], [0, -0.03, -1.19]]}]}, "ground_state": {"method": "r²SCAN", "program": "dft", "energy_above_hull_meV_per_atom": 0, "magnetic_order": "none"}, "notes_on_the_results": {"notes": ["Those differ slightly, which adds to the error of any difference between the runs, and can by itself fail a check.", "The field's k-mesh was a little too coarse. So HSE06's response is corrected by two thirds of the change that r²SCAN shows from that mesh to a converged one, since HSE06's electronic permittivity changed by about that share in our tests. Uncorrected, the mean electronic permittivity is 3.86.", "The remaining notes are on the crystal's structure and ground state.", "The competing phase LiI in space group P6_3mc has its ions in tetrahedra, and isn't the usual form, which is rock salt."]}, "run_times": {"this_property": ["HSE06 single point (26 atoms, 15 k-points): 76 s on 16 vCPUs (Intel Xeon).", "HSE06 DFPT permittivity and Born charges with their ground state (26 atoms, 15 k-points): 21 min on 32 vCPUs (Intel Xeon).", "r²SCAN DFPT permittivity and Born charges with their ground state (26 atoms, 15 k-points): 1.9 min on 16 vCPUs (Intel Xeon).", "r²SCAN DFPT permittivity and Born charges with their ground state (26 atoms, 32 k-points, further k-points of its own for the field's response): 64 s on 16 vCPUs (Intel Xeon).", "Together these used 12 vCPU-hours."]}}